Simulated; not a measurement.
{"formula": "Cs2CaSnF6", "space_group": "Fm-3m", "property": "refractive index and optical absorption", "method": {"name": "r²SCAN by independent particles, moved to HSE06's gap, without excitons, local fields, phonons or spin–orbit coupling", "program": "dft", "known_error": "In our tests on 54 crystals with direct gaps over 1.2 eV, it missed the refractive index measured below the gap by 3% on average, while Abbe numbers were about a quarter too high, and absorption near the edge was often only half the measured."}, "notes": ["The onsets rest on HSE06's gap, which is too narrow in such halides, and leave out excitons, which lower a real edge and so take back part of that error. In our tests on five, that gap lay from 1.5 eV under the measured edge of absorption to 0.3 above it.", "The remaining notes are on the crystal's structure and ground state.", "The gap of a halide in r²SCAN is typically 25 to 35% too narrow, by our tests."], "caution": "Some of these results are doubtful; see the notes after them.", "values": {"refractive_index_at_long_wavelengths": 1.63, "electronic_permittivity": 2.65, "refractive_index_at_589_nm": 1.65, "abbe_number": 35, "onset_of_direct_absorption_at_1_per_μm_eV": 5.64, "onset_above_band_gap_eV": 0.28, "onset_of_direct_absorption_at_10_per_μm_eV": 5.64, "direct_absorption_at_589_nm_per_μm": 0, "efficiency_of_an_ideal_solar_cell_0.5_μm_thick_by_direct_absorption_percent": 0.0}, "structure": {"cell": {"a": 9.258}, "sites": [["Cs", "8c", 0.25, 0.25, 0.25], ["Ca", "4a", 0, 0, 0], ["Sn", "4b", 0.5, 0.5, 0.5], ["F", "24e", 0.2428, 0, 0]], "relaxed_in": "r²SCAN", "starting_structure": "a calculated one from the Open Quantum Materials Database"}, "ground_state": {"method": "r²SCAN", "program": "dft", "energy_above_hull_meV_per_atom": 74, "magnetic_order": "none"}, "notes_on_the_results": {"notes": ["Every transition is moved up by 0.79 eV, which makes the least direct gap 5.64 eV, as in HSE06. The band gap in HSE06 is 5.36 eV, and without phonons nothing is absorbed between the two.", "The transition across r²SCAN's least direct gap, at L, is allowed: its Kane energy 2|p|²/m is 1.86 eV, as a mean over polarisations.", "Up to 13 eV, the mean ε₂, smoothed by 0.1 eV, has peaks of 5.3 at 6.0 eV, 2.8 at 9.6 eV and 2.4 at 11.3 eV.", "Spin–orbit coupling, which is left out, narrows the least direct gap by 0.13 eV, and may move the onsets by as much."]}, "run_times": {"this_property": ["HSE06 single point with band energies (10 atoms, 3×3×3 k-mesh, bands at 5 k-points): 17 s on 16 vCPUs (Intel Xeon).", "r²SCAN single point with independent-particle optics (10 atoms, 5×5×5 k-mesh, 86 bands, k·p interpolation between the k-points): 25 s on 4 vCPUs (Intel Xeon).", "r²SCAN single point with independent-particle optics (10 atoms, 5×5×5 k-mesh, 1 k-point for the optics, 29 empty bands): 11 s on 4 vCPUs (Intel Xeon).", "Together these used 6.9 vCPU-minutes."]}}